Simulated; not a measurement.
{"formula": "Y2ScP3", "space_group": "P-3m1", "property": "plasma frequency and Fermi velocity", "method": {"name": "r²SCAN", "program": "The DFT code and BoltzTraP2 26.3.1", "known_error": "In our tests on 28 metals, its plasma frequencies missed the measured ones by 13% in the median and were mostly too high, most of all in the magnets Fe and FeSn, at 1.7 and 2.6 times the measured."}, "notes": ["BoltzTraP2 interpolated the bands from 204 irreducible k-points. The sums over the Fermi surface are at 300 K, without spin–orbit coupling. The plasma frequency is Drude's, unscreened. All electrons are taken to have one mean free path λ, which isn't calculated. Correlations that make electrons heavier are left out."], "values": {"plasma_frequency_eV": 2.08, "rms_fermi_velocity_1e5_m_per_s": 6.42, "resistivity_times_mean_free_path_1e-16_ohm_m2": 74.2, "lowest_plasma_frequency_eV": 2.07, "highest_plasma_frequency_eV": 2.08, "resistivity_times_mean_free_path_along_best_axis_1e-16_ohm_m2": 74.1, "resistivity_times_mean_free_path_along_worst_axis_1e-16_ohm_m2": 74.4}, "structure": {"cell": {"a": 3.937, "c": 9.625}, "sites": [["Y", "2d", "1/3", "2/3", 0.3271], ["Sc", "1a", 0, 0, 0], ["P", "1b", 0, 0, 0.5], ["P", "2d", "1/3", "2/3", 0.8464]], "relaxed_in": "r²SCAN", "starting_structure": "a calculated one from the Open Quantum Materials Database"}, "ground_state": {"method": "r²SCAN", "program": "dft", "energy_above_hull_meV_per_atom": 19, "magnetic_order": "none"}, "notes_on_the_results": {"notes": ["The plasma frequency is 2.08 eV in the ab plane and 2.07 along c, with a root mean square of 2.08. On their own k-mesh, these sums have 0.086 states per eV and atom at the Fermi level.", "The resistivity times λ is 74.1 × 10⁻¹⁶ Ω m² in the ab plane and 74.4 along c, with a harmonic mean of 74.2."]}, "run_times": {"this_property": ["r²SCAN single point with band energies, 2 runs (6 atoms, 400 k-points): 11 s (bands at 69 k-points) and 13 s (bands at 204 k-points) on 4 vCPUs (AMD EPYC).", "r²SCAN single point with band energies (6 atoms, 400 k-points, bands at 320 k-points): 7 s on 16 vCPUs (AMD EPYC).", "BoltzTraP2, band interpolation and Boltzmann transport, 2 runs (6 atoms, 4 bands): 5 s (69 irreducible k-points) and 6 s (204 irreducible k-points) on 4 vCPUs (AMD EPYC).", "Together these used 4.2 vCPU-minutes."]}}